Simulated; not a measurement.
{"formula": "SrY2O4", "space_group": "Cmcm", "property": "refractive index and optical absorption", "method": {"name": "r²SCAN by independent particles, moved to HSE06's gap, without excitons, local fields, phonons or spin–orbit coupling", "program": "dft", "known_error": "In our tests on 54 crystals with direct gaps over 1.2 eV, it missed the refractive index measured below the gap by 3% on average, while Abbe numbers were about a quarter too high, and absorption near the edge was often only half the measured."}, "notes": ["Coordinates of k are in the reciprocal axes of the conventional cell.", "The remaining notes are on the crystal's structure and ground state.", "The gap in r²SCAN is typically 20 to 30% too narrow, by our tests."], "structure": {"cell": {"a": 3.363, "b": 11.15, "c": 11.096}, "sites": [["Sr", "4c", 0, 0.1128, 0.25], ["Y", "8f", 0, 0.3669, 0.0727], ["O", "4a", 0, 0, 0], ["O", "4c", 0, 0.4545, 0.25], ["O", "8f", 0, 0.2645, 0.6087]], "relaxed_in": "r²SCAN", "starting_structure": "a calculated one from the Alexandria database"}, "values": {"refractive_index_at_long_wavelengths": 1.9, "electronic_permittivity": 3.6, "refractive_index_at_589_nm": 1.93, "refractive_index_at_589_nm_by_polarisation": {"along a": 1.95, "along b": 1.94, "along c": 1.9}, "birefringence_at_long_wavelengths": 0.048, "birefringence_at_589_nm": 0.053, "abbe_number": 43, "onset_of_direct_absorption_at_1_per_μm_eV": 5.08, "onset_above_band_gap_eV": 0.38, "onset_of_direct_absorption_at_10_per_μm_eV": 5.99, "direct_absorption_at_589_nm_per_μm": 0, "efficiency_of_an_ideal_solar_cell_0.5_μm_thick_by_direct_absorption_percent": 0.0}, "ground_state": {"method": "r²SCAN", "program": "dft", "energy_above_hull_meV_per_atom": 32, "magnetic_order": "none"}, "notes_on_the_results": {"notes": ["Every transition is moved up by 1.03 eV, which makes the least direct gap 4.76 eV, as in HSE06. The band gap in HSE06 is 4.70 eV, and without phonons nothing is absorbed between the two.", "The transition across r²SCAN's least direct gap, at the zone-boundary point k = (0, 1, 0), is forbidden or nearly so: its Kane energy 2|p|²/m is under 0.01 eV. The first transition at that point whose mean Kane energy is 1 eV or more lies 0.61 eV higher.", "Direct absorption that is under 1 per μm, but can still matter in a thick piece, begins at the least direct gap of 4.76 eV.", "Some polarisation reaches 1 per μm at 5.02 eV, and at 5.59 eV all of them do, a spread of 0.56 eV. By axis, it is first reached at 5.02 eV along a, 5.08 eV along b and 5.59 eV along c.", "Up to 12 eV, the mean ε₂, smoothed, has peaks of 0.95 at 6.2 eV, 4.3 at 7.8 eV and 5.1 at 10.0 eV.", "The onsets share the error of HSE06's gap. In our tests on crystals other than halides to which it gave 4 to 6 eV, HSE06 missed 14 measured band gaps by 0.4 eV on average, nearly always too narrow, and 28 edges of absorption by as much, either way.", "The remaining notes are on the crystal's structure and ground state.", "The crystal lies 32 meV per atom above another structure of this formula, a measured one (COD 2002282) in space group Pnma."]}, "run_times": {"this_property": ["HSE06 single point with band energies (14 atoms, 24 k-points, bands at 4 k-points): 13 s on 16 vCPUs (AMD EPYC).", "r²SCAN single point with independent-particle optics, 2 runs (14 atoms, 80 k-points): 15 s (1 k-point for the optics, 56 empty bands) and 4.3 min (75 empty bands) on 4 vCPUs (AMD EPYC).", "Together these used 22 vCPU-minutes."]}}